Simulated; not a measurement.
{"formula": "HgTe", "space_group": "Fm-3m", "property": "shifts of the vibrations at Γ with pressure", "method": {"name": "harmonic modes at Γ, from force constants by displacements in r²SCAN+rVV10, in cells with 2% less and more volume, with the shape and atoms relaxed", "program": "The DFT code, with our own scripts for the modes and their slopes", "known_error": "In our only test on a metal, Sb, the slope was nearly twice the measured one, while in 14 insulators without moments, half of 62 measured slopes, all under 10 cm⁻¹ per GPa, were met within 0.4."}, "notes": ["A Grüneisen parameter is −d ln ν/d ln V, and a slope is that times the frequency over the bulk modulus, both at zero pressure and 0 K.", "In our tests, two codes' Grüneisen parameters differed by up to 0.15 for lines above 170 cm⁻¹, and mostly by up to 0.4 for those from 90 to 150, and none under 90 was compared. For a line near 90 cm⁻¹ that pressure softens fast, they were −5.9 and −4.4.", "In our tests on 20 non-magnetic metals in r²SCAN, 1.5 times the k-points along each axis changed the highest line's Grüneisen parameter by 3% or less in 18, and by 10 and 14% in the other two.", "The k-points can move a metal's low modes far: in our tests a denser mesh raised one by half in one metal, and made a large imaginary one real in another.", "Wavevectors q are in the reciprocal axes of the conventional cell.", "The values leave out spin–orbit coupling.", "The remaining notes are on the crystal's structure and ground state.", "A real form can lie above another if it is made at high pressure or temperature. DFT can also misrank two forms, as r²SCAN puts rutile above anatase, and hcp Co above bcc."], "caution": "Some of these results are doubtful; see the notes after them.", "structure": {"cell": {"a": 6.045}, "sites": [["Hg", "4a", 0, 0, 0], ["Te", "4b", 0.5, 0.5, 0.5]], "relaxed_in": "r²SCAN+rVV10", "starting_structure": "a calculated one from the Materials Project"}, "values": {"highest_mode_slope_cm-1_per_GPa": 5.4, "highest_mode_gruneisen_parameter": 3.6, "least_gruneisen_parameter_of_modes_from_50_cm-1": 3.6, "modes": [{"frequency_cm-1": 86, "symmetry": "T1u", "allowed_in": "infrared", "gruneisen_parameter": 3.6, "slope_cm-1_per_GPa": 5.4, "kinetic_energy_and_motion": "Te 61%, Hg 39%"}], "bulk_modulus_GPa": 58}, "measured": ["Measured on HgTe (zincblende, F-43m): bulk modulus 43 GPa.", "Measured on HgTe (phase not stated): bulk modulus 47.6 GPa (4 K, adiabatic).", "Measured on HgTe (zincblende, F-43m): bulk modulus 42.3 GPa."], "ground_state": {"method": "r²SCAN+rVV10", "program": "dft", "energy_above_hull_meV_per_atom": 94, "magnetic_order": "none"}, "notes_on_the_results": {"notes": ["If it's really a metal, free electrons largely hide the infrared lines.", "Its harmonic spectrum, by frozen waves, has a mode of 19i cm⁻¹ at q = (1/2, 1/2, 0), so the crystal may distort at 0 K, and all of this is for the undistorted structure.", "The remaining notes are on the crystal's structure and ground state.", "The crystal lies 94 meV per atom above another structure of this formula, a measured one (COD 1537778) in space group F-43m."]}, "run_times": {"this_property": ["r²SCAN+rVV10 relaxation in a fixed cell, 3 runs (2 atoms, 16×16×16 k-mesh, 1 step): 8 to 9 s each on 4 vCPUs (Intel Xeon), summing to 25 s.", "r²SCAN+rVV10 finite-difference Γ-point phonons with their ground state, 3 runs (2 atoms, 15×15×15 k-mesh): 8 to 17 s each on 16 vCPUs, summing to 34 s.", "Together these used 11 vCPU-minutes."]}}